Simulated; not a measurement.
{"formula": "La2Ir2Cu", "space_group": "Immm", "property": "orbital make-up of the electronic states", "method": {"name": "r²SCAN, with Löwdin's projections of the states", "program": "our DFT code", "known_error": "In our tests on 61 crystals, our DFT code and VASP agreed within 0.05 eV on a centre and 1 point on a share nine times in ten, but another choice of orbitals often changes a share by 10 to 60% of itself, and typically moves a centre by 0.1 eV, or by 0.3 for an early metal's d and 0.7 for a metal's p."}, "notes": ["Our DFT code projects the states on free atoms' orbitals, made orthogonal by Löwdin's method, and our own script averages over energy, so counts and shares are approximate.", "A shell's centre is the mean energy of the middle 80% of its filled states, over all its element's atoms, and its marks are the means around their 10% and 90% points. Its count includes its share of the bonds, so a formally empty shell has one too.", "Energies are from the Fermi level, and states are counted down to −12 eV, or −17 for La 5d. A shell may have gaps between its marks, so its centre is a mean and needn't be a level. Weight in a distant band can pull a mark far out, and the centre too.", "Densities of states are of both spins, and are converged to about 5%, except beside narrow peaks and in dips. Those at the Fermi level are averaged over about 0.1 eV, so beside a steep edge they take in its tail.", "The rest of the states lies in shells that aren't named, such as most elements' outer s, or in no orbital, as between the atoms. Most metals' empty p shells aren't projected on, so their neighbours' counts and shares take in part of that weight.", "The d shell of La is wide enough to take in part of the neighbours' states, so its weight in the filled states and at the Fermi level can be too high.", "The f shell of La is empty in the free atom, so its count is mixed in from other states, and its weight in the filled states and at the Fermi level depends much on the projection.", "These states are calculated without spin–orbit coupling, which would split Ir 5d."], "structure": {"cell": {"a": 4.317, "b": 5.818, "c": 8.516}, "sites": [["La", "4i", 0, 0, 0.3042], ["Ir", "4g", 0, 0.247, 0], ["Cu", "2b", 0, 0.5, 0.5]], "relaxed_in": "r²SCAN", "starting_structure": "a calculated one from the Alexandria database"}, "values": {"filled_shells": {"La 5d": {"electrons_per_atom": 2.2, "centre_eV": -2.8, "lower_mark_eV": -4.9, "upper_mark_eV": -0.6}, "La 4f": {"electrons_per_atom": 0.2, "centre_eV": -2.13, "lower_mark_eV": -3.8, "upper_mark_eV": -0.6}, "Ir 5d": {"electrons_per_atom": 8.1, "centre_eV": -2.54, "lower_mark_eV": -4.1, "upper_mark_eV": -1.1}, "Cu 3d": {"electrons_per_atom": 9.7, "centre_eV": -2.97, "lower_mark_eV": -4.0, "upper_mark_eV": -1.6}}, "states_at_the_fermi_level_per_eV_per_atom": 0.56, "mean_states_per_eV_per_atom_in_ranges_from_the_fermi_level": {"−1.5 to 0 eV": 0.72, "−0.3 to 0 eV": 0.46, "0 to 0.3 eV": 0.71, "0 to 1.5 eV": 0.76}, "shares_at_the_fermi_level_percent": {"La 5d": 37, "Ir 5d": 25, "Cu 3d": 6, "La 4f": 5, "the rest": 27}, "states_at_the_fermi_level_per_eV_per_atom_of_its_element": {"La 5d": 0.53, "La 4f": 0.065, "Ir 5d": 0.35, "Cu 3d": 0.16}}, "ground_state": {"method": "r²SCAN", "program": "our DFT code", "energy_above_hull_meV_per_atom": 32, "magnetic_order": "none"}, "notes_on_the_results": {"notes": ["Within 1.5 eV of the Fermi level the density of states, per eV and atom and averaged over about 0.1 eV, is highest (1.09) at the lower end of that range. Within 1.5 eV of the Fermi level it is lowest (0.30) at −0.40 eV."]}, "run_times": {"this_property": ["Our DFT code, r²SCAN single point with density of states (5 atoms, 10×10×10 k-mesh, 19×19×19 k-mesh for the density of states): 32 s on 16 vCPUs (AMD EPYC)."]}}